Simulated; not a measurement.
{"formula": "Cd2SeS", "space_group": "P-4m2", "property": "point defect", "of": {"defect": "F on S's site"}, "method": {"name": "r²SCAN+rVV10 supercell at one k-point, searched from several starting structures in PBEsol, corrected for its size, and set against HSE06's band edges", "program": "VASP 6.6.1, with our DFT code for the band edges and the permittivity, and pydefect 0.10.1 for the correction"}, "notes": ["Charges from +1 to −1 were calculated, in a supercell of 48 atoms whose images lie 11.2 Å apart. There, at one mean-value k-point, away from Γ, VASP relaxed twelve defect structures with PBEsol, and then, with r²SCAN+rVV10, the best at each charge that the defect held. A relaxation stops, often at its first step in the second functional, once it is predicted to gain under 4 meV more in the first or 8 meV in the second, and that gain is counted. One that runs out of steps may have up to 50 meV left. The size correction (after Kumagai and Oba) uses a static permittivity of 9.4.", "The remaining notes are on the crystal's structure and ground state.", "The gap in r²SCAN+rVV10 is typically 20 to 30% too narrow, by our tests."], "caution": "Some of these results are doubtful; see the notes after them.", "values": {"host_band_gap_eV": 1.76, "stable_charges": [1, -1], "further_charges_may_be_stable": true, "transition_levels": [{"charges": "+1/-1", "above_valence_band_eV": 1.73, "below_conduction_band_eV": 0.03}], "formation_energy_with_fermi_level_at_valence_band_top_eV": {"+1": -0.33, "-1": 3.13}, "formation_energy_with_fermi_level_in_mid_gap_eV": 0.55, "growth_for_these_energies": {"favours_the_defect": "most", "chemical_potentials_from_elements_at_0_K_eV": {"F": -3.79, "S": -1.57}, "in_equilibrium_with": ["the phases into which the crystal would decompose, in its place", "elemental Cd", "solid CdS from the Materials Project", "solid CdF₂ from the Materials Project"]}}, "structure": {"cell": {"a": 4.226, "c": 5.973}, "sites": [["Cd", "2g", 0, 0.5, 0.2621], ["Se", "1a", 0, 0, 0], ["S", "1c", 0.5, 0.5, 0.5]], "relaxed_in": "r²SCAN+rVV10", "starting_structure": "a calculated one from the Open Quantum Materials Database"}, "ground_state": {"method": "r²SCAN+rVV10", "program": "our DFT code", "energy_above_hull_meV_per_atom": 7, "magnetic_order": "none"}, "notes_on_the_results": {"notes": ["Aligned by the mean electrostatic potential, HSE06's valence-band top lies 0.31 eV below r²SCAN+rVV10's, and its conduction-band bottom 0.25 eV above r²SCAN+rVV10's, whose gap is 1.20 eV with the supercell's settings. Unless it is said below, a deep level stays put while those edges move, so its depth changes by that edge's shift.", "The level (+1/−1) takes more than one electron at once, but there the charge 0 lies 0.01 eV higher by a hydrogen-like estimate, so near that a negative U isn't shown.", "At a charge of +1, it has 3 Cd at 2.33 to 2.39 Å, where S had 4 Cd at 2.55 Å (of which 1 Cd is now 3.76 Å away), and lies 0.5 Å off the site. At a charge of −1, it has 3 Cd at 2.22 to 2.56 Å, where S had 4 Cd at 2.55 Å (of which 1 Cd is now 3.17 Å away), and lies 1.2 Å off the site, and 2 Cd atoms have moved 0.6 to 0.8 Å towards the defect's site.", "These energies put the crystal 7 meV per atom above its competing phases of other formulas, which is within the functional's error, so it is taken as level with them, which narrows the chemical potentials' range or fixes them.", "F₂ is taken as no richer than at 1000 K and 1 bar, and all else is at 0 K. With the Fermi level less than 0.33 eV above the valence-band top its energy is below zero, so it would form until it had pushed the Fermi level back.", "The level (+1/−1) lies inside r²SCAN's own conduction band, and would leave the gap if it moved with that edge to HSE06's. The level (+1/−1) lies so near the conduction-band bottom that the charge −1 may not be stable. Only the nearest neighbours are listed, so longer bonds may be left out."], "on_the_method": {"known_error": "Twenty donors' levels were 0.15 eV from measured ones on average, but the seven deeper than 0.1 eV were 0.4 off and the worst 1.4; formation energies were 0.5 eV off for Schottky and Frenkel pairs, nearly all in halides, and a like calculation of neutral oxygen vacancies was 0.8 eV off."}}, "run_times": {"this_property": ["Our DFT code, r²SCAN single point, 2 runs (4 atoms): 4 s (96 k-points) and 8 s (392 k-points) on 4 vCPUs (AMD EPYC).", "Our DFT code, r²SCAN single point with band energies, 2 runs (4 atoms, 96 k-points): 6 s (bands at 3 k-points) and 7 s (bands at 78 k-points) on 4 vCPUs (AMD EPYC).", "Our DFT code, HSE06 single point with band energies (4 atoms, 245 k-points, bands at 1 k-point): 75 s on 16 vCPUs (Intel Xeon).", "Our DFT code, r²SCAN single point with band energies (4 atoms, 245 k-points, bands at 4 k-points): 10 s on 4 vCPUs (Intel Xeon).", "Our DFT code, r²SCAN DFPT Γ-point phonons, permittivity and Born charges with their ground state (4 atoms, 216 k-points, 1,000-point k-mesh for the density and further k-points of its own for the field's response): 3.3 min on 4 vCPUs (Intel Xeon).", "pydefect, finite-size charge corrections, 10 runs: 2 to 3 s each on 4 vCPUs, summing to 23 s.", "Its runs, timed or not, include those on the perfect crystal, and any on an element, but not those behind its hull of competing phases."]}}